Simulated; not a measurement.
{"formula": "Zr3ZnIn2", "space_group": "P4/mmm", "property": "surface energy and work function", "of": {"face": "(1 0 3)", "termination": "Zr, with ZrZnIn2 at 0.15 Å beneath it as cut"}, "method": {"name": "r²SCAN on a slab", "program": "dft", "known_error": "In our r²SCAN tests, work functions were 0.2 eV too low on average and up to 0.7 (37 faces of 16 crystals), and five elements' mean surface energies within 21% of measurement; compounds' are untested."}, "notes": ["The surface stress is rough: in our test on one face of a metal, it went from 0.8 to 1.9 N/m with the mesh and the thickness.", "The slab is bare and stoichiometric. A learned potential (PET-OMat) chose its cut and starting positions, from which r²SCAN relaxed it. A reconstruction may have been missed, and no other thickness was tried."], "structure": {"cell": {"a": 3.122, "c": 12.753}, "sites": [["Zr", "1a", 0, 0, 0], ["Zr", "2g", 0, 0, 0.3528], ["Zn", "1d", 0.5, 0.5, 0.5], ["In", "2h", 0.5, 0.5, 0.175]], "relaxed_in": "r²SCAN", "starting_structure": "a calculated one from the Alexandria database", "slab": {"atoms": 30, "thickness_A": 12.6, "surface_cell": {"a": 3.12, "b": 15.82, "gamma": 90.0}}}, "values": {"surface_energy_J_per_m2": 1.46, "work_function_eV": 4.18, "tensile_surface_stress_averaged_over_directions_N_per_m": 1.7, "outer_atoms_move_out_from_slab_middle_A": {"Zr": -0.12}}, "ground_state": {"method": "r²SCAN", "program": "dft", "energy_above_hull_meV_per_atom": 22, "magnetic_order": "none"}, "notes_on_the_results": {"notes": ["The cut breaks 16.2 Zr–In (3.14 to 3.16 Å), 8.1 Zr–Zn (2.90 Å), 6.1 Zr–Zr (3.12 Å), 4.0 In–In (3.12 Å) and 2.0 Zn–Zn (3.12 Å) bonds per nm², for the two new faces together."]}, "run_times": {"this_property": ["The learned potential PET-OMat, first guess at the structure, which DFT may not use (6 atoms): 6 s on 4 vCPUs (AMD EPYC).", "The learned potential PET-OMat, screening and relaxations of candidate slabs, 3 runs (at most 112 atoms): from 20 s (1 face) to 2.5 min (14 faces) on 16 vCPUs (AMD EPYC), summing to 3.8 min.", "r²SCAN relaxation in a fixed cell, 3 runs (cell with vacuum): from 47 s (30 atoms, 36 k-points, 5 steps) to 2.0 min (60 atoms, 24 k-points, 6 steps) on 16 vCPUs (Intel Xeon), summing to 4.0 min.", "r²SCAN relaxation in a fixed cell (6 atoms, 144 k-points, cell with vacuum, 4 steps): 31 s on 4 vCPUs (Intel Xeon).", "r²SCAN single point, 4 runs: from 11 s (12 atoms, 1,134 k-points) to 69 s (30 atoms, 72 k-points, cell with vacuum) on 16 vCPUs, summing to 3.0 min.", "r²SCAN single point, 4 runs (6 atoms): from 33 s (1,944 k-points) to 81 s (1,872 k-points) on 4 vCPUs (Intel Xeon), summing to 3.3 min.", "Together these used 3.1 vCPU-hours.", "These runs were for 4 cuts of its faces together."]}}